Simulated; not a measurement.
{"material": "amorphous Ge₁₃Se₆₂Te₂₅", "nominal_atomic_percent": {"Ge": 13.0, "Se": 62.0, "Te": 25.0}, "how_its_cells_were_made": "A learned potential (a NEP) cooled 6 melts of about 100 atoms (starting temperature 1200 K) at 0.7 K/ps, under 0.3 GPa, and another, PET-MAD, annealed them. VASP, in r²SCAN+rVV10 without spin, then relaxed each glass's atoms and volume at 0 K. The melts were cooled under a load, which was chosen to bring six trial glasses near their measured densities. So fast a quench leaves more disorder than a real glass has, and the composition may really crystallise or unmix.", "cell": "Number 4 of 6. One cell's values scatter about the glass's.", "atoms_in_the_cell": {"Ge": 13, "Se": 62, "Te": 25}, "structure": {"method": "A learned potential's quench, last relaxed in r²SCAN+rVV10 by our DFT code.", "cubic_cell_side_angstrom": 14.673, "positions_angstrom": {"Ge": [[5.22, 5.18, 11.84], [4.77, 14.54, 13.65], [1.52, 14.63, 11.87], [4.67, 2.6, 4.87], [7.13, 0.9, 6.9], [8.67, 8.15, 7.4], [1.98, 2.1, 14.6], [14.07, 7.89, 12.24], [9.5, 10.73, 14.39], [1.54, 13.08, 5.58], [8.84, 7.72, 14.4], [9.83, 14.14, 6.21], [7.12, 6.09, 9.04]], "Se": [[0.6, 2.02, 12.67], [12.65, 5.01, 9.94], [5.75, 12.35, 13.98], [12.03, 8.64, 11.23], [5.99, 4.75, 2.45], [8.13, 6.8, 1.85], [10.88, 8.81, 0.12], [6.71, 5.17, 13.72], [8.05, 10.36, 7.92], [10.12, 5.91, 5.12], [9.34, 1.14, 7.81], [11.03, 12.26, 9.34], [3.8, 3.9, 7.9], [0.44, 13.84, 9.93], [13.78, 1.5, 7.36], [0.42, 7.06, 5.31], [10.39, 8.19, 5.76], [2.54, 8.06, 5.82], [3.09, 7.37, 1.41], [12.28, 10.06, 3.87], [6.99, 9.4, 3.35], [7.49, 9.55, 13.76], [8.71, 5.99, 12.76], [4.11, 0.33, 5.21], [10.85, 12.09, 7.05], [5.29, 11.07, 9.5], [3.51, 3.97, 14.59], [8.93, 0.52, 11.1], [3.07, 4.14, 5.61], [1.37, 5.77, 1.78], [9.31, 6.97, 9.35], [10.38, 12.11, 12.71], [0.48, 10.26, 0.95], [7.63, 13.87, 5.3], [0.51, 2.14, 9.31], [5.49, 3.19, 10.55], [2.99, 0.01, 0.56], [6.74, 6.86, 6.8], [11.48, 0.08, 4.6], [7.57, 3.84, 9.69], [9.07, 10.54, 3.36], [0.52, 2.53, 1.77], [11.52, 4.66, 7.92], [3.83, 0.38, 11.5], [12.53, 5.99, 0.34], [9.14, 12.14, 1.64], [3.2, 12.1, 7.0], [2.98, 5.17, 12.62], [1.19, 7.88, 10.68], [14.03, 5.73, 13.23], [6.75, 3.03, 5.91], [13.81, 9.82, 13.65], [14.01, 12.67, 6.23], [5.51, 0.41, 8.55], [9.49, 3.12, 0.24], [1.92, 12.21, 3.35], [6.52, 1.41, 13.97], [14.5, 7.46, 8.72], [1.1, 12.84, 13.36], [5.48, 7.06, 10.44], [4.69, 2.75, 2.53], [1.82, 0.76, 5.78]], "Te": [[11.57, 3.51, 11.81], [3.98, 10.86, 0.41], [3.41, 9.25, 12.66], [4.61, 6.72, 3.32], [14.26, 0.17, 2.07], [9.03, 10.77, 10.32], [10.56, 2.41, 4.05], [10.26, 5.64, 2.62], [6.82, 13.17, 9.76], [13.32, 3.73, 6.35], [2.09, 9.87, 7.64], [12.19, 0.06, 0.2], [14.34, 11.77, 11.47], [3.2, 11.34, 10.93], [12.92, 9.46, 8.93], [12.01, 2.83, 0.43], [5.44, 10.56, 4.98], [8.43, 14.28, 13.44], [14.15, 7.05, 2.85], [1.56, 4.38, 8.98], [8.56, 1.8, 2.28], [4.45, 12.36, 3.08], [13.22, 11.51, 2.01], [11.49, 0.91, 11.06], [14.14, 10.13, 5.72]]}}, "density": {"method": "The volume that VASP's r²SCAN+rVV10 gave after the learned potential's quench.", "known_error": "It was about 4% under the measured density in 32 chalcogenide glasses and films.", "g_per_cm3": 4.75}, "thermal_conductivity": {"method": "Calculated by the harmonic theory of Allen and Feldman, in r²SCAN+rVV10 without spin, by our plane-wave PAW DFT code. That relaxed the cell's atoms again at its volume, to 0.003 eV/Å, and found its force constants by perturbation theory, at 300 eV and Γ. They were interpolated to 4×4×4 wavevectors. The long-ranged forces of the Born charges are left out in this cell, where the filled and empty levels at that k-point, which may be a defect's, lie within 0.5 eV, and the levels there are smeared by 0.05 eV. A mode's diffusivity sums its couplings to the others by the heat flux, and we gave that sum's delta function a Gaussian's standard deviation of 0.32 meV, which is four spacings of the lower half of the modes. The modes have Bose–Einstein statistics, and the structure is frozen at every temperature. Anharmonicity, the long free paths of sound waves, any electrons' heat and a film's interfaces are left out.", "known_error": "It usually reads low, and it failed its check on changes. For about 35 chalcogenide glasses and films at room temperature, it gave a median of about 0.75 of the measured value, and 0.6 to 1.15 for eight in ten. Most bulk selenides read about 0.7, as did Ge₂Sb₂Te₅, the best-measured film, while one laboratory's films and two Te-rich glasses mostly read high. It followed the changes among bulk Ge–Ga–Se glasses, but among like tellurides it did worse than assuming none. Other temperatures are unchecked, and many such glasses soften or crystallise below 600 K.", "at_300_k_w_per_m_k": 0.132, "along_x_y_and_z_at_300_k_w_per_m_k": [0.121, 0.137, 0.138], "by_temperature_w_per_m_k": {"100 K": 0.124, "150 K": 0.129, "200 K": 0.131, "250 K": 0.132, "300 K": 0.132, "400 K": 0.133, "500 K": 0.133, "600 K": 0.133}}, "run_times": ["r²SCAN+rVV10 relaxation, perturbation theory and Allen–Feldman sums in our DFT code (100 atoms): 1,266 s on 16 vCPUs (AMD EPYC)."]}